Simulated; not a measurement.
{"formula": "Hf3Co2Ru", "space_group": "P4/mmm", "property": "magnetic moments under pressure", "method": {"name": "r²SCAN, from cells of slightly less and more volume with the shape and atoms relaxed, at 0 K", "program": "dft", "known_error": "In our tests of r²SCAN on three strongly magnetic metals, the net moment's fall with pressure was within 12% of the measured one in two of them, but three times too small in YFe₂, and in 29 crystals whose d ln m/d ln V was 1 or more, another meta-GGA found no magnetic order in half, and typically differed by a factor of two in the rest."}, "notes": ["The values leave out spin–orbit coupling.", "The remaining notes are on the crystal's structure and ground state.", "r²SCAN puts the magnetic metals Cr, Fe and Co too low in energy beside many of their compounds, so one that has been made can seem unstable, most of all where that element is among its competing phases.", "r²SCAN can give a metal moments that are too large, or that the real one lacks, and can choose the wrong order."], "values": {"log_moment_slope_with_log_volume": 1.5, "hydrostatic_bulk_modulus_GPa": 168}, "structure": {"cell": {"a": 3.187, "c": 9.604}, "sites": [["Hf", "1a", 0, 0, 0], ["Hf", "2g", 0, 0, 0.3297], ["Co", "2h", 0.5, 0.5, 0.1661], ["Ru", "1d", 0.5, 0.5, 0.5]], "relaxed_in": "r²SCAN", "starting_structure": "a calculated one from the Alexandria database"}, "ground_state": {"method": "r²SCAN", "program": "dft", "energy_above_hull_meV_per_atom": 11, "magnetic_order": "ferromagnetic"}, "notes_on_the_results": {"notes": ["With 2% less and more volume (steps of 0.02 in ln V), and the shape and atoms relaxed, in the same magnetic order, the pressure changes by +3.51 and −3.23 GPa, which is a bulk modulus of 168 GPa. Each 1% of volume changes a by 0.33% and c by 0.35%.", "The integral of the spin density's size, which is 0.65 μB per atom, changes by −2.96% when squeezed and by +3.02% when stretched, so d ln m/d ln V is 1.50. The net moment changes by −0.007 and +0.005 μB per formula unit."]}, "run_times": {"this_property": ["r²SCAN relaxation in a fixed cell, 5 runs (6 atoms, 968 k-points, spin-polarised): from 17 s to 31 s (both of those: 2 steps) on 16 vCPUs (Intel Xeon), summing to 1.9 min."]}}